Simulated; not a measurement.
{"formula": "BaSr4Te5", "space_group": "I4/mmm", "property": "lattice thermal conductivity", "of": {"temperature_K": 600}, "method": {"name": "the phonons' Boltzmann equation with three-phonon, four-phonon and isotope scattering, and wave-like tunnelling between branches, on forces from r²SCAN+rVV10", "program": "The DFT code, phono3py 4.13 and FourPhonon 1.3, with our own scripts for the force constants", "known_error": "In our test of r²SCAN near 300 K on 44 crystals that are bonded in three dimensions, it lay typically 13% above single crystals' measured values and 50% above polycrystals', and one in ten was off by a factor of 2."}, "notes": ["Ba and Sr are ordered here on sites with like surroundings, over which a real sample may mix them at random. The conductivity is the ordered model's. Scattering by disorder is left out, so the disordered alloy's may be several times lower, above all where it mixes unlike masses.", "The conductivity is a mean over directions, for the perfect lattice as it is at 0 K, whether or not that survives to this temperature.", "The force constants were fitted to the forces in 82 randomly displaced supercells, with Born charges found by perturbation theory with r²SCAN.", "The strongest bonds set the cubic forces' share, which says little of a loosely held atom.", "The carriers' medians are weighted by the heat that each mode carries, and that of the free path needn't be the product of the other two. These medians follow whichever modes still carry the heat, so more scattering can raise them.", "Branches are counted from the lowest at each wavevector.", "The phonons' mesh has 1,014 wavevectors, and a listed mode's share of the heat is that of all its equivalent wavevectors together. The modes nearest Γ also stand for the longer waves that the mesh misses, so their shares, and those of the lowest frequencies, depend on the mesh. The four-phonon rates are sampled at random, so the lifetime and share of a mode that is scattered mostly that way can be far off.", "Tunnelling between branches is in the conductivity, and is left out of the shares of the heat and of the medians.", "An element's sites are numbered in the order in which the structure lists them.", "Wavevectors q are in the reciprocal axes of the conventional cell.", "The values leave out spin–orbit coupling.", "The remaining notes are on the crystal's structure and ground state.", "The gap in r²SCAN+rVV10 is typically 20 to 30% too narrow, by our tests.", "With spin–orbit coupling a gap in r²SCAN+rVV10 is usually too narrow, so it needn't be nearer the real one than the gap without."], "values": {"conductivity_W_per_m_K": 3.2, "conductivity_by_axis_W_per_m_K": {"a": 3.6, "b": 3.6, "c": 2.3}, "isotopically_pure_conductivity_W_per_m_K": 3.2, "conductivity_in_100_nm_grains_W_per_m_K": 2.5, "conductivity_by_axis_within_one_100_nm_grain_W_per_m_K": {"a": 2.9, "b": 2.9, "c": 1.7}, "frequency_below_which_heat_is_carried_in_100_nm_grains_cm-1": {"50%": 59, "90%": 88}, "percent_of_heat_by_the_lowest_three_branches_in_100_nm_grains": 34, "lattice_thermal_diffusivity_mm2_per_s": 3.0, "isochoric_heat_capacity_MJ_per_m3_K": 1.07, "heat_carriers": {"median_free_path_nm": 13, "median_speed_km_per_s": 1.7, "median_lifetime_ps": 6.8, "percent_of_heat_capacity_that_carries_half_the_heat": 6.6}, "frequency_below_which_heat_is_carried_cm-1": {"50%": 52, "90%": 85}, "percent_of_heat_by_frequency_cm-1": {"0 to 10": 6, "10 to 20": 10, "20 to 30": 10, "30 to 40": 10, "40 to 50": 12, "50 to 60": 13, "60 to 70": 15, "70 to 80": 10, "80 to 90": 7, "90 to 100": 3, "over 100": 4}, "percent_of_heat_by_branch": {"1": 20, "2": 14, "3": 11, "4": 6, "5": 6, "6": 5, "7 to 30": 38}, "modes_that_carry_the_most_heat": [{"branch": 1, "at": "q = (1/13, 0, 0)", "equivalent_wavevectors": 4, "frequency_cm-1": 9, "speed_km_per_s": 1.7, "lifetime_ps": 310, "percent_of_heat": 2.9}, {"branch": 3, "at": "q = (1/13, 0, 1/3)", "equivalent_wavevectors": 8, "frequency_cm-1": 21, "speed_km_per_s": 3.3, "lifetime_ps": 45, "percent_of_heat": 2.5}, {"branch": 1, "at": "q = (1/13, 1/13, 1/3)", "equivalent_wavevectors": 8, "frequency_cm-1": 14, "speed_km_per_s": 1.6, "lifetime_ps": 180, "percent_of_heat": 2.1}, {"branch": 1, "at": "q = (0, 0, 1/3)", "equivalent_wavevectors": 2, "frequency_cm-1": 6, "speed_km_per_s": 1.7, "lifetime_ps": 610, "percent_of_heat": 1.4}, {"branch": 2, "at": "q = (0, 0, 1/3)", "equivalent_wavevectors": 2, "frequency_cm-1": 6, "speed_km_per_s": 1.7, "lifetime_ps": 610, "percent_of_heat": 1.4}, {"branch": 1, "at": "q = (1/13, 1/13, 0)", "equivalent_wavevectors": 4, "frequency_cm-1": 13, "speed_km_per_s": 1.6, "lifetime_ps": 210, "percent_of_heat": 1.4}, {"branch": 1, "at": "q = (1/13, 1/13, 2/3)", "equivalent_wavevectors": 8, "frequency_cm-1": 17, "speed_km_per_s": 1.6, "lifetime_ps": 120, "percent_of_heat": 1.2}, {"branch": 2, "at": "q = (1/13, 1/13, 0)", "equivalent_wavevectors": 4, "frequency_cm-1": 13, "speed_km_per_s": 1.6, "lifetime_ps": 170, "percent_of_heat": 1.1}], "heat_capacity_weighted_anharmonic_linewidth_percent_of_frequency": 2.6, "that_linewidth_without_four_phonon_scattering_percent": 1.3, "cubic_forces_at_classical_thermal_displacements_percent_of_harmonic": 28, "four_phonon_percent_of_heat_carrying_phonons_scattering": 23, "tunnelling_percent_of_conductivity": 7}, "structure": {"cell": {"a": 4.773, "c": 33.679}, "sites": [["Ba", "2a", 0, 0, 0], ["Sr", "4e", 0, 0, 0.201], ["Sr", "4e", 0, 0, 0.3986], ["Te", "2b", 0, 0, 0.5], ["Te", "4e", 0, 0, 0.1026], ["Te", "4e", 0, 0, 0.2997]], "relaxed_in": "r²SCAN+rVV10", "starting_structure": "a calculated one from the Alexandria database"}, "ground_state": {"method": "r²SCAN+rVV10", "program": "dft", "energy_above_hull_meV_per_atom": 13, "magnetic_order": "none"}, "notes_on_the_results": {"notes": ["The conductivity would be 43% higher without four-phonon scattering, and 1% lower in the relaxation-time approximation.", "Our own correction for the longest sound waves, which phono3py's mesh samples poorly, gives 5% of the conductivity.", "The grains' walls are taken to scatter every phonon. The conductivity in grains includes 0.24 W/(m K) of tunnelling, which was calculated again with the walls' scattering added to the modes' widths. The values by axis within one grain include tunnelling.", "Tunnelling isn't calculated again for the mean values without four-phonon scattering and with one isotope of each element, but is held at 0.23 W/(m K).", "By the fitted force constants, the lowest optical mode at Γ is 30 cm⁻¹, moving the atoms mostly perpendicular to c, with 53% of its kinetic energy on Te (28% on Te3 and 24% on Te1), 27% on Ba and 20% on Sr (19% on Sr1); and the lowest mode of the waves that double the cell, at the zone-boundary point q = (0, 0, 1), is 17 cm⁻¹, moving the atoms mostly perpendicular to c, with 60% of its kinetic energy on Te (41% on Te3 and 18% on Te2) and 40% on Sr (29% on Sr1 and 12% on Sr2). Under 40 cm⁻¹ the fit can be off by tens of cm⁻¹, and can hide a weak instability. A mode can be low because its atoms are heavy, so these shares needn't show which atom is held most loosely.", "A separate calculation of its harmonic spectrum, by frozen waves, found no imaginary mode at its own wavevectors."]}, "run_times": {"this_property": ["Drawing of randomly displaced supercells: 1 s on 4 vCPUs (AMD EPYC).", "r²SCAN+rVV10 single point, 86 runs: from 8 s (30 atoms, 6 k-points) to 48 s (50 atoms, 18 k-points) on 16 vCPUs, summing to 20 min.", "r²SCAN DFPT permittivity and Born charges with their ground state (10 atoms, 49 k-points, further k-points of its own for the field's response): 32 s on 16 vCPUs (AMD EPYC).", "phono3py and FourPhonon, phonon Boltzmann transport with three-phonon scattering and randomly sampled four-phonon processes, after a fit of force constants to given forces (10 atoms, 1,014 three-phonon q-points): 4.5 min on 16 vCPUs (Intel Xeon).", "Together these used 6.6 vCPU-hours."]}}